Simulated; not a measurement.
{"formula": "Y8GaTe4Se3", "space_group": "R-3m", "property": "optical response and colour of a metal", "method": {"name": "r²SCAN+rVV10", "program": "dft", "known_error": "In our tests on 21 metals, its reflectance near 633 nm missed the measured one by 4 percentage points in the median, but by 19 to 28 in copper, TiN and AuAl₂, and in an earlier test by 38 in VN."}, "notes": ["The spectrum is that of independent particles, without local fields or spin–orbit coupling. The free electrons' damping isn't calculated, but taken as 0.1 eV. The transitions between bands are smeared by 0.1 eV, and their lifetimes, which would smooth peaks and dips, are left out.", "A reflectance is a flat surface's at normal incidence, and the colour is that of its mirror reflection in daylight. They and ε are means over polarisations. The film is free-standing and has that mean ε, and the sunlight is AM1.5G. The sphere is far smaller than the wavelength, and a value for a range is a mean over photon energy. The dip is the lowest clear local minimum from 390 to 750 nm, and its place is only rough.", "The lowest plasmon is taken as the first energy at which ε₁ rises through zero with an ε₂ under 2, or under 5 if that zero is sharp. The strongest peak of energy loss can lie far higher. Over 8 eV ε₁ often grazes zero, so the plasmon can be many eV wide, and another zero could have counted. Its energy hasn't been tested against measurement."], "structure": {"cell": {"a": 8.365, "c": 21.095}, "sites": [["Y", "6c", 0, 0, 0.2609], ["Y", "18h", 0.1626, 0.8374, 0.0731], ["Ga", "3a", 0, 0, 0], ["Te", "3b", 0, 0, 0.5], ["Te", "9d", 0.5, 0, 0.5], ["Se", "9e", 0.5, 0, 0]], "relaxed_in": "r²SCAN+rVV10", "starting_structure": "a calculated one from the Alexandria database"}, "values": {"unscreened_plasma_energy_of_free_electrons_eV": 2.73, "least_unscreened_plasma_energy_over_polarisations_eV": 2.1, "polarisation_of_plasmon_and_onset": "across c", "lowest_plasmon_eV": 15.94, "interband_onset_eV": null, "reflectance_percent": {"450 nm": 25, "550 nm": 28, "633 nm": 35, "650 nm": 37}, "permittivity_at_633_nm": {"ε1": -0.08, "ε2": 6.5}, "dip_in_reflectance": {"wavelength_nm": 410, "reflectance_percent": 22}, "interband_ε2": {"0.5 eV": 47, "0.75 eV": 14, "1 eV": 8.4, "1.25 eV": 15, "1.5 eV": 12, "2 eV": 6.3, "3 eV": 4.6, "5 eV": 8.2}, "plasmonic_quality_−ε1/ε2_at_633_nm": 0.01, "colour_CIELAB": {"L*": 60, "a*": 5, "b*": 6, "C*": 8}, "sunlight_absorbed_by_an_opaque_piece_percent": 55, "daylight_through_a_10_nm_film_percent": 57, "width_of_hyperbolic_range_eV": 0.26, "absorption_of_a_small_sphere_in_water_um2_per_um3": {"400 to 700 nm": 22, "700 to 1350 nm": 13}, "mean_interband_ε2_from_800_to_2500_nm": 15}, "ground_state": {"method": "r²SCAN+rVV10", "program": "dft", "energy_above_hull_meV_per_atom": 13, "magnetic_order": "none"}, "notes_on_the_results": {"notes": ["The free electrons' plasma energy is 2.73 eV (3.0 across c and 2.1 along c). The plasmon is given for light polarised across c, where the crystal conducts best. That polarisation's ε₁ first rises through zero at 1.96 eV, but with an ε₂ of 5.4 that is too damped to count as a plasmon. The lowest zero that is sharp, or has little loss, is the plasmon at 15.94 eV.", "Up to 8 eV, the mean ε₂ of the transitions between bands has local peaks of 16 at 1.3 eV and 9.1 at 4.6 eV. For light polarised across c, the ε₂ of the transitions between bands is already over 1 at 0.3 eV, the lowest energy that is looked at, so no onset is given. A clear window, in which it stays under 1 just above the plasmon, is looked for only where the plasmon lies under 5 eV.", "At 633 nm, depending on the polarisation, it reflects 32% across c and 41% along c, a contrast of 9 points.", "Between 0.5 and 5 eV, a small sphere of it in water absorbs with its most prominent peak at 1.91 eV, where its cross-section for each volume is 25 μm² per μm³ and ε is −0.34 + 5.6i for the polarisation that absorbs most. By 5 eV that cross-section has risen further, to 41. The sphere's plasmon needs ε₁ near −3.5 and a small ε₂.", "From 0.89 eV to 1.15 eV the crystal is hyperbolic: ε₁ is negative for one polarisation and positive for another, and in both larger in size than ε₂. The loss matters least at 1.04 eV, where ε is −13 + 8.1i across c and 16 + 11i along c. Its lower end is set by the positive ε₁, and just beyond it ε is 9.3 + 9.3i along c. Its upper end is set by the negative ε₁, and just beyond it ε is −7.4 + 7.6i across c."]}, "run_times": {"this_property": ["r²SCAN+rVV10 single point with independent-particle optics (16 atoms, 162 k-points, 81-point k-mesh for the optics, 265 bands, k·p interpolation between the k-points): 54 s on 16 vCPUs (AMD EPYC)."]}}